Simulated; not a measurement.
{"material": "Hf0.5Zr0.5O2 with Al on 6.25% of the cation sites, Si on 3.12% of the cation sites and compensating vacancies on 1.56% of the O sites, stress-free", "series": ["Fluorite oxides with 2 Al on cation sites, 1 Si on cation sites and 1 anion vacancy, in a cell of 32 formula units, stress-free: the host changes", "Hf0.5Zr0.5O2 with 2 X on cation sites, 1 Si on cation sites and 1 anion vacancy, in a cell of 32 formula units, stress-free: the element X changes", "Hf0.5Zr0.5O2 with 2 Al on cation sites, 1 X on cation sites and 1 anion vacancy, in a cell of 32 formula units, stress-free: the element X changes", "Hf0.5Zr0.5O2 with 2n Al on cation sites, n Si on cation sites and n anion vacancies, in a cell of 32 formula units, stress-free: the number n changes"], "method": "Plane-wave PAW DFT in our DFT code, with static nuclei, in a neutral periodic cell of 32 formula units, Zr15Hf14Al2SiO63. Structures were searched with the learned potential PET-MAD, which also proposed the steps, and relaxed on r²SCAN+rVV10's forces at the k-point (¼, ¼, ¼). Values in r²SCAN, PBEsol and LDA are each relaxed again in that functional, on its own lattice, and HSE06's are single points on the r²SCAN+rVV10 structures. Energies, gaps and charges are taken on four k-points that include Γ, after a search for lower electronic states, which also tries spin in the main method, and in the others if the gap is narrow. A gap is between the last filled and the first empty level there, a defect's included. The smooth cutoff is centred at 570 eV, or 510 eV in HSE06. The cell's edges are free and its angles held, but for the monoclinic phase's own. The polar phase's long axis is a, its polar and spacer layers alternate along b, and its polar axis is c. Space groups are those of the pure oxides. Each phase was tested for a plateau by relaxing its atoms further, towards 0.001 eV/Å, and then its cell if they moved, and any fall of over 0.5 meV per formula unit was kept. The cations are in one fixed quasi-random arrangement. Coordinations are Hoppe's effective ones, with their weighted bond lengths. PET-MAD tried each compensating vacancy or guest anion on each site in turn, separately in each stress-free phase. The search for the tetragonal phase leans against forms in which Hf and Zr lose their eighth bond, and of two searches for a sevenfold phase, one that keeps it whole is preferred to one that half collapses. Two cells' levels are lined up by the mean electrostatic potential at their O atoms. There is no vibrational, surface or interface energy.", "known_errors": ["The checks against measurements give mean differences, for r²SCAN+rVV10 unless another method is named. Our marks were set beforehand. A value's is in brackets, and changes between compositions or stresses have to be within 50% of their size, with 80% going the right way.", "The polar phase's lattice constants, against measured ones of HfO2 with Ce, Y or Zr and of ZrO2: 0.6% off on 16 values (mark 1%). This met our marks.", "The HSE06 gap, against a film of Hf0.5Zr0.5O2: 6% too high on 1 value (mark 10%). This met our marks.", "The tetragonal phase's energy over the monoclinic's at 0 K, against the heats of that change in hot HfO2 and ZrO2: 28% too high on 2 values (mark 30%); the change is 98% off. This missed our marks.", "Whether the dopants with which one lab found a high remanent polarisation (Y, La, Sr, Ba, Nd, Sm and Er) favour polar over monoclinic HfO2, at 6.25%, more than those with a low one (Al, Ga, In, Mg, Co and Ni): 42 of 42 pairs go the right way. This met our marks. The order within either group wasn't tested.", "Which way HfO2's phases move with more Y, Sr, Ba, Mg or Ce, against experiment: 5 of 6 go the right way. This met our marks. The wrong one is Mg's.", "Other dopants weren't checked, nor the effects of vacancies or strain.", "VASP's r²SCAN+rVV10 differs by 6% on 23 energies (of 36 meV per formula unit on average).", "In undoped crystals, on 33 energies (of 47 meV per formula unit on average), the differences from the RPA are 6% for r²SCAN+rVV10, 33% for r²SCAN, 13% for PBEsol, 35% for LDA and 50% for HSE06.", "A doped cell's stress-free phases are searched twice, the second time harder. So a lower form may remain.", "Another quasi-random arrangement of the dopants changed 84 energies between phases by 24% on average, and 28 meV per formula unit at most."], "doubts": ["Some of these results are doubtful; see the notes after them."], "energy_over_the_polar_phase_meV_per_formula_unit": {"monoclinic (P2₁/c)": {"r²SCAN+rVV10": -25.3, "r²SCAN": -43.4, "PBEsol": -39.4, "LDA": -23.3, "HSE06": -56.5, "methods_agree_on_the_sign": "yes"}, "antipolar orthorhombic (Pbca)": {"r²SCAN+rVV10": 9.2, "r²SCAN": 13.6, "PBEsol": 12.8, "LDA": 12.4, "HSE06": 17.4, "methods_agree_on_the_sign": "yes"}, "tetragonal (P4₂/nmc)": {"r²SCAN+rVV10": -37.6, "r²SCAN": -39.2, "PBEsol": -31.2, "LDA": -33.4, "HSE06": -40.9, "methods_agree_on_the_sign": "yes"}}, "lowest_of_these": {"r²SCAN+rVV10": "tetragonal", "r²SCAN": "monoclinic", "PBEsol": "monoclinic", "LDA": "tetragonal", "HSE06": "monoclinic"}, "r²SCAN+rVV10_over_the_polar_phase_in_two_other_quasi_random_arrangements_searched_once_meV_per_formula_unit": [{"monoclinic": -38.7, "antipolar": -16.7, "tetragonal": -23.4}, {"monoclinic": -11.7, "antipolar": 27.1, "tetragonal": -23.6}], "changes": {"from": "Hf0.5Zr0.5O2, stress-free", "the monoclinic (P2₁/c) phase's energy over the polar phase's, in meV per formula unit": {"r²SCAN+rVV10": 13.6, "r²SCAN": 12.3, "PBEsol": 17.0, "LDA": 20.9, "HSE06": 9.1, "methods_agree_on_the_sign": "yes"}, "the antipolar orthorhombic (Pbca) phase's energy over the polar phase's, in meV per formula unit": {"r²SCAN+rVV10": 26.0, "r²SCAN": 26.6, "PBEsol": 26.8, "LDA": 28.3, "HSE06": 27.9, "methods_agree_on_the_sign": "yes"}, "the tetragonal (P4₂/nmc) phase's energy over the polar phase's, in meV per formula unit": {"r²SCAN+rVV10": -91.5, "r²SCAN": -95.6, "PBEsol": -81.7, "LDA": -72.6, "HSE06": -95.1, "methods_agree_on_the_sign": "yes"}, "the polar phase's gap, in eV": {"r²SCAN+rVV10": -0.51, "r²SCAN": -0.49, "PBEsol": -0.4, "LDA": -0.42, "HSE06": -0.52, "methods_agree_on_the_sign": "yes"}, "the polar phase's last filled and first empty levels, in eV": {"HSE06": [0.0, -0.51]}}, "phases": {"polar orthorhombic (Pca2₁)": {"search": "PET-MAD relaxed 123 starts, of which 80 kept this phase, and r²SCAN+rVV10 refined 14.", "r²SCAN+rVV10": {"a_b_c_A": [5.248, 4.991, 5.042], "volume_per_cation_site_A3": 33.02, "by_element": {"Al": {"coordination": 5.0, "bond_A": 1.89, "bader_charge_e": 2.59}, "Hf": {"coordination": 6.4, "bond_A": 2.117, "bader_charge_e": 2.73}, "Zr": {"coordination": 6.4, "bond_A": 2.133, "bader_charge_e": 2.69}, "Si": {"coordination": 5.8, "bond_A": 1.807, "bader_charge_e": 3.32}, "O": {"coordination": 3.1, "bond_A": 2.089, "bader_charge_e": -1.38}}, "mean_anion_shifts_from_fluorite_A": {"tetragonal_along_a": 0.368, "polar_along_c": 0.194, "antipolar_along_c": 0.236}, "rms_shift_from_the_pure_phase_A": 0.24}, "r²SCAN": {"a_b_c_A": [5.272, 5.001, 5.055]}, "PBEsol": {"a_b_c_A": [5.236, 4.989, 5.035]}, "LDA": {"a_b_c_A": [5.18, 4.952, 4.995]}, "gap_eV": {"r²SCAN+rVV10": 4.07, "r²SCAN": 4.09, "PBEsol": 3.63, "LDA": 3.63, "HSE06": 5.2}, "lowest_sites_found": [{"what": "anion vacancy", "bonded_sites": ["Al", "Zr", "Zr"], "nearest_dopant_A": 2.1}]}, "monoclinic (P2₁/c)": {"search": "PET-MAD relaxed 91 starts, of which 91 kept this phase, and r²SCAN+rVV10 refined 17.", "r²SCAN+rVV10": {"a_b_c_A": [5.32, 5.109, 5.123], "angles_deg": [90.0, 90.0, 99.1], "volume_per_cation_site_A3": 34.37, "by_element": {"Al": {"coordination": 5.2, "bond_A": 1.93, "bader_charge_e": 2.59}, "Hf": {"coordination": 6.4, "bond_A": 2.115, "bader_charge_e": 2.72}, "Zr": {"coordination": 6.3, "bond_A": 2.121, "bader_charge_e": 2.68}, "Si": {"coordination": 4.0, "bond_A": 1.67, "bader_charge_e": 3.29}, "O": {"coordination": 3.1, "bond_A": 2.077, "bader_charge_e": -1.38}}}, "r²SCAN": {"a_b_c_A": [5.337, 5.123, 5.134], "angles_deg": [90.0, 90.0, 99.2]}, "PBEsol": {"a_b_c_A": [5.301, 5.104, 5.135], "angles_deg": [90.0, 90.0, 99.6]}, "LDA": {"a_b_c_A": [5.242, 5.06, 5.104], "angles_deg": [90.0, 90.0, 99.6]}, "gap_eV": {"r²SCAN+rVV10": 4.3, "r²SCAN": 4.33, "PBEsol": 3.71, "LDA": 3.65, "HSE06": 5.41}, "last_filled_and_first_empty_levels'_shifts_from_the_polar_phase_eV": {"HSE06": [0.08, 0.29]}, "lowest_sites_found": [{"what": "anion vacancy", "bonded_sites": ["Hf", "Si", "Zr"], "nearest_dopant_A": 2.1}]}, "antipolar orthorhombic (Pbca)": {"search": "PET-MAD relaxed 91 starts, of which 91 kept this phase, and r²SCAN+rVV10 refined 11.", "r²SCAN+rVV10": {"a_b_c_A": [5.183, 5.008, 5.048], "volume_per_cation_site_A3": 32.76, "by_element": {"Al": {"coordination": 5.7, "bond_A": 1.963, "bader_charge_e": 2.6}, "Hf": {"coordination": 6.6, "bond_A": 2.123, "bader_charge_e": 2.73}, "Zr": {"coordination": 6.7, "bond_A": 2.141, "bader_charge_e": 2.69}, "Si": {"coordination": 4.0, "bond_A": 1.661, "bader_charge_e": 3.31}, "O": {"coordination": 3.2, "bond_A": 2.09, "bader_charge_e": -1.38}}}, "r²SCAN": {"a_b_c_A": [5.193, 5.023, 5.063]}, "PBEsol": {"a_b_c_A": [5.177, 5.004, 5.044]}, "LDA": {"a_b_c_A": [5.137, 4.963, 5.002]}, "gap_eV": {"r²SCAN+rVV10": 4.11, "r²SCAN": 4.1, "PBEsol": 3.6, "LDA": 3.61, "HSE06": 5.24}, "last_filled_and_first_empty_levels'_shifts_from_the_polar_phase_eV": {"HSE06": [0.13, 0.17]}, "lowest_sites_found": [{"what": "anion vacancy", "bonded_sites": ["Hf", "Hf", "Si", "Zr"], "nearest_dopant_A": 2.2}]}, "tetragonal (P4₂/nmc)": {"search": "PET-MAD relaxed 91 starts, of which 91 kept this phase, and r²SCAN+rVV10 refined 18.", "r²SCAN+rVV10": {"a_b_c_A": [5.197, 5.04, 5.061], "volume_per_cation_site_A3": 33.14, "by_element": {"Al": {"coordination": 4.8, "bond_A": 1.863, "bader_charge_e": 2.59}, "Hf": {"coordination": 6.4, "bond_A": 2.122, "bader_charge_e": 2.73}, "Zr": {"coordination": 6.5, "bond_A": 2.141, "bader_charge_e": 2.69}, "Si": {"coordination": 4.0, "bond_A": 1.639, "bader_charge_e": 3.31}, "O": {"coordination": 3.1, "bond_A": 2.082, "bader_charge_e": -1.38}}, "rms_shift_from_the_pure_phase_A": 0.35, "share_of_Hf_and_Zr_with_eight_bonds_of_those_that_vacancies_allow": 0.39}, "r²SCAN": {"a_b_c_A": [5.218, 5.05, 5.072]}, "PBEsol": {"a_b_c_A": [5.185, 5.035, 5.058]}, "LDA": {"a_b_c_A": [5.131, 4.996, 5.019]}, "gap_eV": {"r²SCAN+rVV10": 4.45, "r²SCAN": 4.46, "PBEsol": 3.91, "LDA": 3.91, "HSE06": 5.61}, "last_filled_and_first_empty_levels'_shifts_from_the_polar_phase_eV": {"HSE06": [0.07, 0.48]}, "lowest_sites_found": [{"what": "anion vacancy", "bonded_sites": ["Hf", "Si", "Zr", "Zr"], "nearest_dopant_A": 2.1}]}, "non-polar orthorhombic (Pbcn)": {"search": "PET-MAD relaxed 171 starts, of which 61 kept this phase, and r²SCAN+rVV10 refined 8.", "not_found": "In r²SCAN+rVV10 it relaxed to a structure nearer to the polar phase. It ended 0.30 Å rms from the pure polar phase, with 3 atoms over 0.7 Å from its sites, and 38% of the way to the tetragonal phase. That end lies at -2.0 meV per formula unit from the polar phase."}}, "r²SCAN+rVV10_structure_of_the_polar_phase": {"cell_A": [[10.497, 0.0, 0.0], [0.0, 9.983, 0.0], [0.0, 0.0, 10.084]], "fractional_positions": {"Al": "0.9968 0.0006 0.0025; 0.5333 0.4946 0.5151", "Hf": "0.0170 0.0086 0.5012; 0.9887 0.2290 0.7588; 0.0080 0.5048 0.4985; 0.9932 0.7616 0.2522; 0.2656 0.2521 0.5016; 0.2608 0.7279 0.4757; 0.4849 0.2646 0.2662; 0.4829 0.2452 0.7541; 0.5294 0.5120 0.9926; 0.4898 0.7356 0.2504; 0.7264 0.0055 0.7537; 0.7650 0.2402 0.9998; 0.7669 0.2380 0.5027; 0.7726 0.7464 0.9987", "Zr": "0.9871 0.2385 0.2452; 0.0215 0.5112 0.0031; 0.9820 0.7467 0.7463; 0.2380 0.0144 0.2413; 0.2482 0.0048 0.7458; 0.2686 0.2645 0.0168; 0.2335 0.5089 0.7372; 0.2739 0.7331 0.0028; 0.5006 0.0058 0.0067; 0.5108 0.0065 0.4947; 0.4776 0.7332 0.7279; 0.7334 0.0111 0.2438; 0.7370 0.5046 0.2579; 0.7390 0.5064 0.7462; 0.7566 0.7421 0.4989", "Si": "0.2106 0.5016 0.2616", "O": "0.1414 0.1530 0.1303; 0.1143 0.1411 0.3799; 0.1411 0.1436 0.6302; 0.0966 0.0836 0.8794; 0.0759 0.4118 0.1873; 0.1844 0.4127 0.4138; 0.0686 0.4001 0.6689; 0.1801 0.4077 0.9133; 0.1713 0.6132 0.1282; 0.1017 0.6247 0.3599; 0.1332 0.6413 0.6136; 0.1197 0.6610 0.8774; 0.0848 0.8957 0.1243; 0.1612 0.8853 0.3856; 0.0785 0.9025 0.6680; 0.3926 0.1343 0.1345; 0.3599 0.1152 0.3799; 0.3872 0.1058 0.6302; 0.3476 0.1241 0.8829; 0.3129 0.3813 0.1896; 0.4354 0.3561 0.4406; 0.3177 0.3414 0.6785; 0.4350 0.3510 0.9294; 0.4178 0.6400 0.0922; 0.3297 0.6112 0.3238; 0.3911 0.5979 0.5900; 0.3676 0.6075 0.8563; 0.3356 0.8718 0.1421; 0.4180 0.8449 0.4076; 0.3175 0.8392 0.6456; 0.3867 0.8710 0.8854; 0.6387 0.1445 0.1238; 0.6124 0.1458 0.3754; 0.6349 0.1415 0.6266; 0.6005 0.1382 0.8776; 0.5720 0.4114 0.1709; 0.6785 0.4045 0.4344; 0.5682 0.4081 0.6790; 0.6904 0.4082 0.9236; 0.6556 0.6427 0.1283; 0.5951 0.6262 0.3794; 0.6332 0.6338 0.6195; 0.6182 0.6508 0.8701; 0.5717 0.9043 0.1717; 0.6719 0.9024 0.4159; 0.5684 0.9007 0.6646; 0.6679 0.9048 0.9272; 0.8946 0.1003 0.1127; 0.8645 0.1058 0.3716; 0.8890 0.1020 0.6234; 0.8478 0.1168 0.8662; 0.8226 0.3417 0.1743; 0.9280 0.3418 0.4223; 0.8241 0.3373 0.6781; 0.9437 0.3362 0.9340; 0.9079 0.6215 0.1270; 0.8578 0.6128 0.3768; 0.8843 0.6059 0.6245; 0.8700 0.6079 0.8772; 0.8266 0.8487 0.1739; 0.9257 0.8471 0.4255; 0.8149 0.8420 0.6746; 0.9277 0.8593 0.9170"}}, "notes_on_the_results": {"doubts": ["The cell that is listed as the polar phase is strongly distorted, and lies 25% of the way to the tetragonal phase. The other energies count from it.", "The cell that is listed as tetragonal is so only on average. It has distorted with the cell's own period, and only 39% of the Hf and Zr that could have eight bonds keep them. An undistorted tetragonal phase would lie higher."]}, "run_times": ["one phase's search with PET-MAD, and its r²SCAN+rVV10 relaxations in our DFT code, 20 runs (95 atoms): 336 to 3,094 s each on 8 vCPUs (AMD EPYC, Intel Xeon).", "tighter r²SCAN+rVV10 relaxations of the phases in our DFT code, 12 runs (95 atoms): 61 to 269 s each on 8 vCPUs (AMD EPYC, AMD EPYC 9755, Intel Xeon).", "r²SCAN+rVV10 single points in our DFT code, with a search for lower electronic states and Bader charges (95 atoms): 1,417 s on 8 vCPUs (Intel Xeon).", "the phases, bands and saddle relaxed again in r²SCAN, in our DFT code, with steps from PET-MAD (95 atoms): 3,679 s on 8 vCPUs (Intel Xeon).", "tighter r²SCAN relaxations of the phases in our DFT code (95 atoms): 269 s on 8 vCPUs (Intel Xeon).", "r²SCAN single points in our DFT code, with a search for lower electronic states (95 atoms): 1,226 s on 8 vCPUs (Intel Xeon).", "the phases, bands and saddle relaxed again in PBEsol, in our DFT code, with steps from PET-MAD (95 atoms): 868 s on 8 vCPUs (Intel Xeon).", "tighter PBEsol relaxations of the phases in our DFT code (95 atoms): 167 s on 8 vCPUs (Intel Xeon).", "PBEsol single points in our DFT code, with a search for lower electronic states (95 atoms): 112 s on 8 vCPUs (AMD EPYC).", "the phases, bands and saddle relaxed again in LDA, in our DFT code, with steps from PET-MAD (95 atoms): 943 s on 8 vCPUs (Intel Xeon).", "tighter LDA relaxations of the phases in our DFT code (95 atoms): 290 s on 8 vCPUs (Intel Xeon).", "LDA single points in our DFT code, with a search for lower electronic states (95 atoms): 167 s on 8 vCPUs (Intel Xeon).", "HSE06 single points in our DFT code, with a search for lower electronic states (95 atoms): 2,088 s on 16 vCPUs (AMD EPYC).", "r²SCAN+rVV10 single points in our DFT code, with a search for lower electronic states, 2 runs (95 atoms): 177 to 287 s each on 8 vCPUs (AMD EPYC, Intel Xeon).", "HSE06 single points in our DFT code, with a search for lower electronic states (95 atoms): 15 s on one H100."]}